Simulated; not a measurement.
{"formula": "Bi3TiO7", "space_group": "C222_1", "property": "surface energy and work function", "of": {"face": "(1 1 1)", "terminations": ["O, with O at 0.42 Å and Bi2O at 0.63 Å beneath it as cut", "Ti, with O at 0.10 Å beneath it as cut"]}, "method": {"name": "r²SCAN on a slab", "program": "dft", "known_error": "In our r²SCAN tests on four faces of Fe and Ni, work functions were 0.25 to 1.0 eV too low, and Fe's mean surface energy matched measurement; other magnets' are untested."}, "notes": ["The slab was started in the crystal's magnetic order, and no other was tried at the face.", "The surface stress is rough: in our test on one face of a metal, it went from 0.8 to 1.9 N/m with the mesh and the thickness.", "The cut breaks 15.6 Bi–O (2.22 to 2.62 Å) and 3.1 Ti–O (1.88 to 1.98 Å) bonds per nm², for the two new faces together.", "The slab's two sides differ, so its energy and stress are their means, and any pair of numbers is in the order of the terminations.", "The slab is bare and stoichiometric. A learned potential (PET-OMat) chose its cut and starting positions, from which r²SCAN relaxed it, with its middle held. A reconstruction may have been missed, and no other thickness was tried.", "The values leave out spin–orbit coupling.", "The remaining notes are on the crystal's structure and ground state.", "Without a U, r²SCAN can turn an insulating oxide or halide with moments into a metal.", "r²SCAN can give a metal moments that are too large, or that the real one lacks, and can choose the wrong order."], "caution": "Some of these results are doubtful; see the notes after them.", "values": {"mean_surface_energy_J_per_m2": 0.52, "work_function_eV": [5.84, 5.31], "mean_tensile_surface_stress_averaged_over_directions_N_per_m": 0.4, "outer_atoms_move_out_from_slab_middle_A": [{"O": -0.04}, {"Ti": -0.44}]}, "structure": {"cell": {"a": 7.759, "b": 10.573, "c": 7.514}, "sites": [["Bi", "4a", 0.0512, 0, 0], ["Bi", "8c", 0.2344, 0.2649, 0.7602], ["Ti", "4a", 0.5126, 0, 0], ["O", "4b", 0, 0.1411, 0.25], ["O", "4b", 0, 0.5575, 0.25], ["O", "4b", 0, 0.8559, 0.25], ["O", "8c", 0.17, 0.3685, 0.0464], ["O", "8c", 0.2055, 0.3813, 0.4634]], "relaxed_in": "r²SCAN", "starting_structure": "a calculated one from the Alexandria database", "slab": {"atoms": 66, "thickness_A": 14.4, "surface_cell": {"a": 6.56, "b": 9.97, "gamma": 78.6}}}, "ground_state": {"method": "r²SCAN", "program": "dft", "energy_above_hull_meV_per_atom": 68, "magnetic_order": "ferromagnetic", "kind_of_order_is_decided_in_this_method": false}, "notes_on_the_results": {"notes": ["Relaxing moves O atoms by up to 1.6 Å, so the values are of a face that has rearranged, and may no longer end as it was cut.", "Relaxed in a learned potential, the crystal itself gains a little by distorting, which may have lowered this surface energy by up to 0.04 J/m².", "Another cut of this face gives 0.55 J/m², as the mean of its two sides.", "The remaining notes are on the crystal's structure and ground state.", "The magnetic order is undecided, since the lowest states are too close to rank with confidence.", "The ground state's Fermi level lies about 0.4 eV below a gap of about 2.1 eV, with 2 holes between them for every 22 atoms."]}, "run_times": {"this_property": ["The learned potential PET-OMat, first guess at the structure, which DFT may not use (22 atoms): 8 s on 4 vCPUs (Intel Xeon).", "The learned potential PET-OMat, screening and relaxations of candidate slabs, 4 runs: from 97 s (at most 96 atoms, 1 face) to 7.6 min (at most 96 atoms, 13 faces) on 16 vCPUs (AMD EPYC), summing to 18 min.", "r²SCAN relaxation in a fixed cell, 6 runs (spin-polarised, cell with vacuum): from 6.1 min (66 atoms, 24 k-points, 9 steps) to 34 min (88 atoms, 15 k-points, 27 steps) on 16 vCPUs (AMD EPYC), summing to 70 min.", "r²SCAN single point, 14 runs: from 39 s (22 atoms, 9×9×9 k-mesh) to 15 min (88 atoms, 40 k-points, spin-polarised, cell with vacuum) on 16 vCPUs (AMD EPYC), summing to 75 min.", "Together these used 44 vCPU-hours.", "These runs were for 5 cuts of its faces together."]}}